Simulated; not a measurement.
{"material": "amorphous Be₀.₇Mg₀.₃O₁ on GaN", "family": "amorphous insulators on GaN and silicon carbide", "design": {"channel": "GaN", "host": "Be", "guest": "Mg", "share": 0.3, "nitrogen": 0}, "what": "one periodic stack of amorphous Be₀.₇Mg₀.₃O₁ and GaN(0001), with two interfaces", "formula": "Be54Ga120Mg23H18N120O86", "method": "Quenched from the melt with the learned potential PET-MAD, and partly relaxed in r²SCAN with the channel's inner planes held. The barriers use this stack's line-up, HSE06 edges for the channel, and dielectric-dependent PBE0 edges for the vibrating glass. The channel is two mirrored halves, whose backs are capped with hydrogen and face each other across a gap.", "check_against_measurements": {"summary": "Barriers for holes were compared with 18 photoemission values from three groups, mostly of simple oxides on GaN. A change of insulator within one group's values was 0.63 eV off, against 1.03 eV for predicting no change, but among the metal oxides alone it was hardly better than predicting no change. Barriers for electrons failed the same check (1.6 eV off, no better than no change), and oxynitrides, the interface's own dipole and the other properties are unchecked.", "properties": {"barrier for holes": {"bar": "missed, with an error in a change of 0.63 eV, where 0.5 was allowed and predicting no change gives 1.03", "least_change_taken_as_resolved": "0.65 eV"}}, "failed": {"barrier for electrons": "an error in a change of 1.63 eV, against a bar of 0.50 and 1.60 for predicting no change"}}, "known_limit": "Against 12 measured cases on GaN and SiC, ten of this method's conduction edges were within about 0.8 eV, as often high as low. MgO's was about 3 eV too low, and that of an oxide of Al and Ti 1.5 eV too high. So a change in the barrier for electrons between insulators was no better than predicting none.", "caveats": ["By our own rule, a cell is partly crystallised if its cations' strongest Bragg peak is over half a perfect crystal's. Glassy ones have 0.15 to 0.4 of it, and some lie between.", "The hybrid's gaps of these glasses can miss those of real films by about 2 eV either way. Silica's is 9.9 eV against a measured 8.9 (Afanas'ev and Stesmans, 2000), and MgO's barriers on GaN are 2.3 eV for holes and 0.1 for electrons, against a measured 1.2 and 2.8 (Supardan and colleagues, 2019)."], "quench_ps": 14.1, "partly_crystallised": false, "strongest_bragg_peak_of_the_cations": 0.251, "barriers_ev": {"electrons": 2.083, "holes": 2.128}, "r2scan_gap_at_one_k_point_ev": 2.395, "largest_force_left_ev_angstrom": 0.063, "structure_from_learned_potential": {"lattice_angstrom": [[9.567, 5.524, 0.0], [-9.567, 5.524, 0.0], [0.0, 0.0, 46.578]], "sites_fractional": [["Ga", 0.997, 0.4956, 0.5988], ["Ga", 0.167, 0.8321, 0.6015], ["Ga", 0.9945, 0.9987, 0.6029], ["Ga", 0.1711, 0.3364, 0.6035], ["Ga", 0.3386, 0.6736, 0.6006], ["Ga", 0.328, 0.1603, 0.6031], ["Ga", 0.499, 0.5003, 0.6047], ["Ga", 0.6648, 0.8351, 0.6013], ["Ga", 0.5019, 0.002, 0.6021], ["Ga", 0.6606, 0.3329, 0.6017], ["Ga", 0.8313, 0.6627, 0.6022], ["Ga", 0.8275, 0.1683, 0.602], ["N", 0.1653, 0.6648, 0.5879], ["N", 0.3336, 0.999, 0.5885], ["N", 0.1628, 0.1645, 0.5893], ["N", 0.3361, 0.5039, 0.5892], ["N", 0.503, 0.8383, 0.5868], ["N", 0.4916, 0.3313, 0.5892], ["N", 0.6664, 0.6668, 0.5893], ["N", 0.8309, 0.0028, 0.5886], ["N", 0.6638, 0.1694, 0.5874], ["N", 0.8291, 0.4967, 0.5874], ["N", 0.9985, 0.8327, 0.5895], ["N", 0.0019, 0.3298, 0.5886], ["Ga", 0.167, 0.6669, 0.5461], ["Ga", 0.3341, 0.0005, 0.5467], ["Ga", 0.1662, 0.1664, 0.5472], ["Ga", 0.3341, 0.5002, 0.5471], ["Ga", 0.5008, 0.8346, 0.5458], ["Ga", 0.4985, 0.3331, 0.5471], ["Ga", 0.6662, 0.6662, 0.5471], ["Ga", 0.8331, 0.0006, 0.5467], ["Ga", 0.6662, 0.167, 0.5463], ["Ga", 0.8321, 0.4993, 0.546], ["Ga", 0.9997, 0.8334, 0.547], ["Ga", 0.0006, 0.332, 0.5466], ["N", 0.0, 0.5, 0.5329], ["N", 0.1667, 0.8333, 0.5329], ["N", 0.0, 0.0, 0.5329], ["N", 0.1667, 0.3333, 0.5329], ["N", 0.3333, 0.6667, 0.5329], ["N", 0.3333, 0.1667, 0.5329], ["N", 0.5, 0.5, 0.5329], ["N", 0.6667, 0.8333, 0.5329], ["N", 0.5, 0.0, 0.5329], ["N", 0.6667, 0.3333, 0.5329], ["N", 0.8333, 0.6667, 0.5329], ["N", 0.8333, 0.1667, 0.5329], ["Ga", 0.0, 0.5, 0.4909], ["Ga", 0.1667, 0.8333, 0.4909], ["Ga", 0.0, 0.0, 0.4909], ["Ga", 0.1667, 0.3333, 0.4909], ["Ga", 0.3333, 0.6667, 0.4909], ["Ga", 0.3333, 0.1667, 0.4909], ["Ga", 0.5, 0.5, 0.4909], ["Ga", 0.6667, 0.8333, 0.4909], ["Ga", 0.5, 0.0, 0.4909], ["Ga", 0.6667, 0.3333, 0.4909], ["Ga", 0.8333, 0.6667, 0.4909], ["Ga", 0.8333, 0.1667, 0.4909], ["N", 0.1667, 0.6667, 0.4771], ["N", 0.3333, 1.0, 0.4771], ["N", 0.1667, 0.1667, 0.4771], ["N", 0.3333, 0.5, 0.4771], ["N", 0.5, 0.8333, 0.4771], ["N", 0.5, 0.3333, 0.4771], ["N", 0.6667, 0.6667, 0.4771], ["N", 0.8333, 1.0, 0.4771], ["N", 0.6667, 0.1667, 0.4771], ["N", 0.8333, 0.5, 0.4771], ["N", 0.0, 0.8333, 0.4771], ["N", 1.0, 0.3333, 0.4771], ["Ga", 0.1667, 0.6667, 0.4351], ["Ga", 0.3333, 1.0, 0.4351], ["Ga", 0.1667, 0.1667, 0.4351], ["Ga", 0.3333, 0.5, 0.4351], ["Ga", 0.5, 0.8333, 0.4351], ["Ga", 0.5, 0.3333, 0.4351], ["Ga", 0.6667, 0.6667, 0.4351], ["Ga", 0.8333, 1.0, 0.4351], ["Ga", 0.6667, 0.1667, 0.4351], ["Ga", 0.8333, 0.5, 0.4351], ["Ga", 0.0, 0.8333, 0.4351], ["Ga", 1.0, 0.3333, 0.4351], ["N", 0.0, 0.5, 0.4214], ["N", 0.1667, 0.8333, 0.4214], ["N", 0.0, 0.0, 0.4214], ["N", 0.1667, 0.3333, 0.4214], ["N", 0.3333, 0.6667, 0.4214], ["N", 0.3333, 0.1667, 0.4214], ["N", 0.5, 0.5, 0.4214], ["N", 0.6667, 0.8333, 0.4214], ["N", 0.5, 0.0, 0.4214], ["N", 0.6667, 0.3333, 0.4214], ["N", 0.8333, 0.6667, 0.4214], ["N", 0.8333, 0.1667, 0.4214], ["Ga", 0.0, 0.5, 0.3793], ["Ga", 0.1667, 0.8333, 0.3793], ["Ga", 0.0, 0.0, 0.3793], ["Ga", 0.1667, 0.3333, 0.3793], ["Ga", 0.3333, 0.6667, 0.3793], ["Ga", 0.3333, 0.1667, 0.3793], ["Ga", 0.5, 0.5, 0.3793], ["Ga", 0.6667, 0.8333, 0.3793], ["Ga", 0.5, 0.0, 0.3793], ["Ga", 0.6667, 0.3333, 0.3793], ["Ga", 0.8333, 0.6667, 0.3793], ["Ga", 0.8333, 0.1667, 0.3793], ["N", 0.1667, 0.6667, 0.3656], ["N", 0.3333, 1.0, 0.3656], ["N", 0.1667, 0.1667, 0.3656], ["N", 0.3333, 0.5, 0.3656], ["N", 0.5, 0.8333, 0.3656], ["N", 0.5, 0.3333, 0.3656], ["N", 0.6667, 0.6667, 0.3656], ["N", 0.8333, 1.0, 0.3656], ["N", 0.6667, 0.1667, 0.3656], ["N", 0.8333, 0.5, 0.3656], ["N", 0.0, 0.8333, 0.3656], ["N", 1.0, 0.3333, 0.3656], ["H", 0.3333, 1.0, 0.3437], ["H", 0.1667, 0.1667, 0.3437], ["H", 0.3333, 0.5, 0.3437], ["H", 0.5, 0.8333, 0.3437], ["H", 0.6667, 0.6667, 0.3437], ["H", 0.6667, 0.1667, 0.3437], ["H", 0.8333, 0.5, 0.3437], ["H", 0.0, 0.8333, 0.3437], ["H", 1.0, 0.3333, 0.3437], ["Ga", 0.0042, 0.4969, 0.0006], ["Ga", 0.1652, 0.8329, 0.0011], ["Ga", 0.0035, 0.0009, 0.0023], ["Ga", 0.1719, 0.3346, 0.003], ["Ga", 0.3344, 0.6698, 0.9988], ["Ga", 0.3378, 0.1642, 0.9986], ["Ga", 0.4957, 0.4939, 0.0014], ["Ga", 0.6643, 0.8299, 0.0002], ["Ga", 0.5055, 0.9981, 0.9989], ["Ga", 0.666, 0.3327, 0.9996], ["Ga", 0.8418, 0.6689, 0.9989], ["Ga", 0.8378, 0.1668, 0.0021], ["N", 0.1677, 0.6676, 0.014], ["N", 0.337, 0.9973, 0.013], ["N", 0.1733, 0.1668, 0.0141], ["N", 0.3371, 0.5061, 0.0147], ["N", 0.5021, 0.8331, 0.0141], ["N", 0.4999, 0.3309, 0.0144], ["N", 0.6692, 0.6631, 0.0121], ["N", 0.832, 0.9954, 0.0145], ["N", 0.6678, 0.1665, 0.0137], ["N", 0.8359, 0.4995, 0.0125], ["N", 0.0006, 0.832, 0.0152], ["N", 0.0033, 0.3319, 0.0154], ["Ga", 0.1673, 0.6669, 0.0556], ["Ga", 0.3342, 0.9999, 0.0552], ["Ga", 0.1683, 0.1666, 0.056], ["Ga", 0.3343, 0.502, 0.0562], ["Ga", 0.5, 0.8334, 0.0556], ["Ga", 0.4998, 0.3325, 0.0558], ["Ga", 0.6675, 0.6664, 0.0551], ["Ga", 0.8327, 0.9991, 0.0561], ["Ga", 0.6662, 0.1664, 0.0555], ["Ga", 0.8336, 0.5, 0.0551], ["Ga", 0.9999, 0.8325, 0.0564], ["Ga", 0.0003, 0.3334, 0.0566], ["N", 0.0, 0.5, 0.0695], ["N", 0.1667, 0.8333, 0.0695], ["N", 0.0, 0.0, 0.0695], ["N", 0.1667, 0.3333, 0.0695], ["N", 0.3333, 0.6667, 0.0695], ["N", 0.3333, 0.1667, 0.0695], ["N", 0.5, 0.5, 0.0695], ["N", 0.6667, 0.8333, 0.0695], ["N", 0.5, 0.0, 0.0695], ["N", 0.6667, 0.3333, 0.0695], ["N", 0.8333, 0.6667, 0.0695], ["N", 0.8333, 0.1667, 0.0695], ["Ga", 0.0, 0.5, 0.1115], ["Ga", 0.1667, 0.8333, 0.1115], ["Ga", 0.0, 0.0, 0.1115], ["Ga", 0.1667, 0.3333, 0.1115], ["Ga", 0.3333, 0.6667, 0.1115], ["Ga", 0.3333, 0.1667, 0.1115], ["Ga", 0.5, 0.5, 0.1115], ["Ga", 0.6667, 0.8333, 0.1115], ["Ga", 0.5, 0.0, 0.1115], ["Ga", 0.6667, 0.3333, 0.1115], ["Ga", 0.8333, 0.6667, 0.1115], ["Ga", 0.8333, 0.1667, 0.1115], ["N", 0.1667, 0.6667, 0.1253], ["N", 0.3333, 1.0, 0.1253], ["N", 0.1667, 0.1667, 0.1253], ["N", 0.3333, 0.5, 0.1253], ["N", 0.5, 0.8333, 0.1253], ["N", 0.5, 0.3333, 0.1253], ["N", 0.6667, 0.6667, 0.1253], ["N", 0.8333, 1.0, 0.1253], ["N", 0.6667, 0.1667, 0.1253], ["N", 0.8333, 0.5, 0.1253], ["N", 0.0, 0.8333, 0.1253], ["N", 1.0, 0.3333, 0.1253], ["Ga", 0.1667, 0.6667, 0.1673], ["Ga", 0.3333, 1.0, 0.1673], ["Ga", 0.1667, 0.1667, 0.1673], ["Ga", 0.3333, 0.5, 0.1673], ["Ga", 0.5, 0.8333, 0.1673], ["Ga", 0.5, 0.3333, 0.1673], ["Ga", 0.6667, 0.6667, 0.1673], ["Ga", 0.8333, 1.0, 0.1673], ["Ga", 0.6667, 0.1667, 0.1673], ["Ga", 0.8333, 0.5, 0.1673], ["Ga", 0.0, 0.8333, 0.1673], ["Ga", 1.0, 0.3333, 0.1673], ["N", 0.0, 0.5, 0.181], ["N", 0.1667, 0.8333, 0.181], ["N", 0.0, 0.0, 0.181], ["N", 0.1667, 0.3333, 0.181], ["N", 0.3333, 0.6667, 0.181], ["N", 0.3333, 0.1667, 0.181], ["N", 0.5, 0.5, 0.181], ["N", 0.6667, 0.8333, 0.181], ["N", 0.5, 0.0, 0.181], ["N", 0.6667, 0.3333, 0.181], ["N", 0.8333, 0.6667, 0.181], ["N", 0.8333, 0.1667, 0.181], ["Ga", 0.0, 0.5, 0.223], ["Ga", 0.1667, 0.8333, 0.223], ["Ga", 0.0, 0.0, 0.223], ["Ga", 0.1667, 0.3333, 0.223], ["Ga", 0.3333, 0.6667, 0.223], ["Ga", 0.3333, 0.1667, 0.223], ["Ga", 0.5, 0.5, 0.223], ["Ga", 0.6667, 0.8333, 0.223], ["Ga", 0.5, 0.0, 0.223], ["Ga", 0.6667, 0.3333, 0.223], ["Ga", 0.8333, 0.6667, 0.223], ["Ga", 0.8333, 0.1667, 0.223], ["N", 0.1667, 0.6667, 0.2368], ["N", 0.3333, 1.0, 0.2368], ["N", 0.1667, 0.1667, 0.2368], ["N", 0.3333, 0.5, 0.2368], ["N", 0.5, 0.8333, 0.2368], ["N", 0.5, 0.3333, 0.2368], ["N", 0.6667, 0.6667, 0.2368], ["N", 0.8333, 1.0, 0.2368], ["N", 0.6667, 0.1667, 0.2368], ["N", 0.8333, 0.5, 0.2368], ["N", 0.0, 0.8333, 0.2368], ["N", 1.0, 0.3333, 0.2368], ["H", 0.3333, 1.0, 0.2587], ["H", 0.1667, 0.1667, 0.2587], ["H", 0.3333, 0.5, 0.2587], ["H", 0.5, 0.8333, 0.2587], ["H", 0.6667, 0.6667, 0.2587], ["H", 0.6667, 0.1667, 0.2587], ["H", 0.8333, 0.5, 0.2587], ["H", 0.0, 0.8333, 0.2587], ["H", 1.0, 0.3333, 0.2587], ["Be", 0.3645, 0.6698, 0.8321], ["Be", 0.5545, 0.319, 0.8811], ["Be", 0.946, 0.4383, 0.7481], ["Be", 0.5176, 0.8672, 0.6527], ["Be", 0.4211, 0.365, 0.8993], ["O", 0.6668, 0.2019, 0.6857], ["O", 0.9618, 0.3283, 0.6846], ["O", 0.4661, 0.382, 0.8676], ["O", 0.9713, 0.6252, 0.9112], ["Be", 0.706, 0.1292, 0.8364], ["O", 0.0187, 0.433, 0.777], ["O", 0.825, 0.9857, 0.9066], ["O", 0.6296, 0.3158, 0.6412], ["Be", 0.9336, 0.5735, 0.6521], ["Be", 0.5043, 0.2807, 0.9458], ["O", 0.366, 0.1581, 0.9596], ["O", 0.7713, 0.7542, 0.6789], ["O", 0.1942, 0.361, 0.9641], ["Be", 0.8765, 0.6893, 0.9229], ["Be", 0.5814, 0.1458, 0.8047], ["O", 0.3807, 0.7927, 0.7424], ["Mg", 0.2065, 0.6132, 0.757], ["Be", 0.3636, 0.7772, 0.8949], ["O", 0.9951, 0.0259, 0.7674], ["O", 0.3197, 0.3952, 0.9148], ["Be", 0.3153, 0.4603, 0.7935], ["O", 0.3019, 0.6963, 0.8645], ["Be", 0.3854, 0.5252, 0.7328], ["O", 0.1982, 0.06, 0.7328], ["Be", 0.9228, 0.3362, 0.6538], ["O", 0.6692, 0.3091, 0.8668], ["Mg", 0.1099, 0.8108, 0.8954], ["Be", 0.4926, 0.8226, 0.9459], ["O", 0.3664, 0.7238, 0.6388], ["Be", 0.3049, 0.0421, 0.7147], ["O", 0.5021, 0.2976, 0.9129], ["O", 0.7872, 0.3803, 0.7431], ["O", 0.8058, 0.1995, 0.6406], ["Mg", 0.5633, 0.701, 0.7814], ["O", 0.2758, 0.8304, 0.9122], ["Be", 0.8606, 0.8682, 0.7007], ["Be", 0.6706, 0.0797, 0.7581], ["Be", 0.9981, 0.0657, 0.6697], ["Be", 0.9151, 0.5458, 0.8822], ["Mg", 0.9916, 0.5763, 0.796], ["O", 0.3436, 0.7089, 0.9602], ["Be", 0.0527, 0.5898, 0.6986], ["O", 0.3737, 0.5568, 0.7665], ["Be", 0.0862, 0.3938, 0.9507], ["O", 0.0386, 0.4936, 0.9623], ["O", 0.9199, 0.5825, 0.685], ["Be", 0.2195, 0.7513, 0.8417], ["O", 0.9248, 0.8441, 0.727], ["Mg", 0.8358, 0.9958, 0.9491], ["Mg", 0.9144, 0.25, 0.7962], ["Be", 0.0403, 0.1722, 0.8526], ["O", 0.9379, 0.4189, 0.8765], ["Be", 0.8004, 0.6288, 0.6742], ["O", 0.2909, 0.5105, 0.8236], ["Be", 0.6479, 0.734, 0.832], ["O", 0.8576, 0.6179, 0.8612], ["Mg", 0.1664, 0.4296, 0.6818], ["Be", 0.5765, 0.1097, 0.71], ["Mg", 0.8053, 0.1404, 0.6935], ["O", 0.7901, 0.0834, 0.7744], ["Mg", 0.6905, 0.3808, 0.8276], ["O", 0.1884, 0.8263, 0.641], ["Be", 0.809, 0.6547, 0.8027], ["O", 0.6573, 0.0455, 0.7256], ["O", 0.8427, 0.1624, 0.9632], ["Mg", 0.1306, 0.1273, 0.7984], ["O", 0.647, 0.8187, 0.959], ["O", 0.1377, 0.7392, 0.7742], ["O", 0.1379, 0.1628, 0.6819], ["O", 0.2359, 0.1264, 0.837], ["Be", 0.129, 0.9975, 0.8534], ["Be", 0.7115, 0.4536, 0.7609], ["O", 0.0237, 0.0316, 0.8687], ["Be", 0.222, 0.2162, 0.6542], ["Mg", 0.3356, 0.9744, 0.9442], ["O", 0.5225, 0.5034, 0.6442], ["O", 0.7279, 0.6552, 0.909], ["Be", 0.5953, 0.4246, 0.6565], ["O", 0.7907, 0.1374, 0.8623], ["Be", 0.3317, 0.1007, 0.8172], ["O", 0.967, 0.7617, 0.8096], ["O", 0.1435, 0.84, 0.9609], ["O", 0.6978, 0.7445, 0.8618], ["O", 0.8612, 0.9994, 0.6881], ["O", 0.1337, 0.855, 0.8552], ["Mg", 0.7708, 0.3971, 0.7017], ["O", 0.6529, 0.8401, 0.6414], ["Be", 0.7996, 0.0995, 0.893], ["O", 0.2416, 0.9909, 0.7941], ["O", 0.059, 0.5409, 0.7279], ["Mg", 0.6927, 0.1786, 0.9461], ["O", 0.0267, 0.1972, 0.8208], ["O", 0.282, 0.9476, 0.6892], ["O", 0.6555, 0.4841, 0.6881], ["O", 0.5306, 0.0149, 0.6417], ["O", 0.7838, 0.5084, 0.794], ["Be", 0.8372, 0.9818, 0.766], ["O", 0.5064, 0.8241, 0.6852], ["O", 0.9909, 0.8686, 0.9155], ["O", 0.5174, 0.9895, 0.9577], ["O", 0.4878, 0.2234, 0.8123], ["Be", 0.1109, 0.8384, 0.7923], ["O", 0.6853, 0.6738, 0.8066], ["O", 0.713, 0.8307, 0.7544], ["O", 0.7178, 0.5881, 0.7431], ["Mg", 0.5505, 0.6674, 0.6709], ["O", 0.4825, 0.476, 0.9612], ["Be", 0.9438, 0.3546, 0.9056], ["O", 0.3299, 0.7933, 0.8158], ["Be", 0.9958, 0.7147, 0.8408], ["O", 0.5235, 0.6119, 0.7148], ["O", 0.4964, 0.8038, 0.9114], ["O", 0.1894, 0.639, 0.6807], ["Be", 0.0113, 0.8666, 0.951], ["Mg", 0.1534, 0.6738, 0.9423], ["O", 0.0701, 0.6182, 0.8352], ["Be", 0.4861, 0.8788, 0.823], ["Be", 0.7816, 0.2742, 0.8757], ["Be", 0.182, 0.358, 0.9002], ["Be", 0.2355, 0.7193, 0.652], ["Mg", 0.3326, 0.8072, 0.7021], ["Be", 0.7879, 0.7471, 0.744], ["Be", 0.4514, 0.3063, 0.7888], ["Mg", 0.3413, 0.8937, 0.7745], ["Be", 0.0462, 0.9703, 0.7426], ["O", 0.1464, 0.3175, 0.8685], ["O", 0.8555, 0.7009, 0.9584], ["Be", 0.6238, 0.5504, 0.7159], ["Mg", 0.655, 0.798, 0.8973], ["O", 0.4596, 0.1246, 0.7241], ["O", 0.7941, 0.2228, 0.9094], ["O", 0.2593, 0.4157, 0.7169], ["Mg", 0.2034, 0.2258, 0.7195], ["Mg", 0.3086, 0.3391, 0.8418], ["Be", 0.7541, 0.6583, 0.8754], ["Mg", 0.1207, 0.4784, 0.8518], ["O", 0.7497, 0.2488, 0.8143], ["Mg", 0.654, 0.6412, 0.9481], ["O", 0.8372, 0.6243, 0.6406], ["Mg", 0.5691, 0.8316, 0.7248], ["Be", 0.6446, 0.1777, 0.6521], ["O", 0.5447, 0.0883, 0.7727], ["O", 0.994, 0.986, 0.9636], ["O", 0.199, 0.337, 0.6427], ["O", 0.2811, 0.1196, 0.6425], ["Be", 0.5192, 0.1924, 0.7531], ["Be", 0.7972, 0.8863, 0.6572], ["Be", 0.3328, 0.4112, 0.9477], ["O", 0.9493, 0.9782, 0.6418], ["O", 0.5556, 0.0288, 0.8284], ["Be", 0.2562, 0.9721, 0.658], ["O", 0.5305, 0.7661, 0.8223], ["O", 0.3214, 0.3221, 0.7957], ["O", 0.5402, 0.3354, 0.7622], ["Be", 0.9497, 0.9618, 0.8966], ["O", 0.9882, 0.4839, 0.6387], ["O", 0.6464, 0.3161, 0.9604], ["O", 0.0781, 0.3796, 0.918]]}, "structure_after_r2scan": {"lattice_angstrom": [[9.567, 5.524, 0.0], [-9.567, 5.524, 0.0], [0.0, 0.0, 46.578]], "sites_fractional": [["Ga", 0.997, 0.4954, 0.5989], ["Ga", 0.1673, 0.8323, 0.6016], ["Ga", 0.994, 0.9983, 0.6028], ["Ga", 0.1713, 0.3357, 0.6035], ["Ga", 0.3383, 0.6732, 0.6007], ["Ga", 0.3279, 0.16, 0.6031], ["Ga", 0.4993, 0.5002, 0.6045], ["Ga", 0.6647, 0.8346, 0.6013], ["Ga", 0.5024, 0.002, 0.6021], ["Ga", 0.6602, 0.3324, 0.6017], ["Ga", 0.8318, 0.6626, 0.6021], ["Ga", 0.8278, 0.1685, 0.6019], ["N", 0.1653, 0.6649, 0.5879], ["N", 0.3339, 0.9989, 0.5885], ["N", 0.1628, 0.164, 0.5893], ["N", 0.3361, 0.5037, 0.5893], ["N", 0.5029, 0.8379, 0.5869], ["N", 0.4917, 0.3312, 0.5891], ["N", 0.6669, 0.6669, 0.5893], ["N", 0.8306, 0.0025, 0.5885], ["N", 0.664, 0.1694, 0.5873], ["N", 0.8291, 0.4962, 0.5874], ["N", 0.9989, 0.8328, 0.5894], ["N", 0.0022, 0.33, 0.5886], ["Ga", 0.167, 0.6669, 0.5462], ["Ga", 0.3342, 0.0006, 0.5467], ["Ga", 0.1661, 0.1664, 0.5472], ["Ga", 0.3341, 0.5002, 0.5471], ["Ga", 0.5008, 0.8346, 0.5459], ["Ga", 0.4984, 0.3331, 0.5471], ["Ga", 0.6664, 0.6663, 0.5471], ["Ga", 0.833, 0.0006, 0.5468], ["Ga", 0.6662, 0.167, 0.5463], ["Ga", 0.832, 0.4992, 0.5461], ["Ga", 0.9998, 0.8334, 0.547], ["Ga", 0.0006, 0.332, 0.5467], ["N", 0.0, 0.5, 0.5329], ["N", 0.1667, 0.8333, 0.5329], ["N", 0.0, 0.0, 0.5329], ["N", 0.1667, 0.3333, 0.5329], ["N", 0.3333, 0.6667, 0.5329], ["N", 0.3333, 0.1667, 0.5329], ["N", 0.5, 0.5, 0.5329], ["N", 0.6667, 0.8333, 0.5329], ["N", 0.5, 0.0, 0.5329], ["N", 0.6667, 0.3333, 0.5329], ["N", 0.8333, 0.6667, 0.5329], ["N", 0.8333, 0.1667, 0.5329], ["Ga", 0.0, 0.5, 0.4909], ["Ga", 0.1667, 0.8333, 0.4909], ["Ga", 0.0, 0.0, 0.4909], ["Ga", 0.1667, 0.3333, 0.4909], ["Ga", 0.3333, 0.6667, 0.4909], ["Ga", 0.3333, 0.1667, 0.4909], ["Ga", 0.5, 0.5, 0.4909], ["Ga", 0.6667, 0.8333, 0.4909], ["Ga", 0.5, 0.0, 0.4909], ["Ga", 0.6667, 0.3333, 0.4909], ["Ga", 0.8333, 0.6667, 0.4909], ["Ga", 0.8333, 0.1667, 0.4909], ["N", 0.1667, 0.6667, 0.4771], ["N", 0.3333, 1.0, 0.4771], ["N", 0.1667, 0.1667, 0.4771], ["N", 0.3333, 0.5, 0.4771], ["N", 0.5, 0.8333, 0.4771], ["N", 0.5, 0.3333, 0.4771], ["N", 0.6667, 0.6667, 0.4771], ["N", 0.8333, 1.0, 0.4771], ["N", 0.6667, 0.1667, 0.4771], ["N", 0.8333, 0.5, 0.4771], ["N", 0.0, 0.8333, 0.4771], ["N", 1.0, 0.3333, 0.4771], ["Ga", 0.1667, 0.6667, 0.4351], ["Ga", 0.3333, 1.0, 0.4351], ["Ga", 0.1667, 0.1667, 0.4351], ["Ga", 0.3333, 0.5, 0.4351], ["Ga", 0.5, 0.8333, 0.4351], ["Ga", 0.5, 0.3333, 0.4351], ["Ga", 0.6667, 0.6667, 0.4351], ["Ga", 0.8333, 1.0, 0.4351], ["Ga", 0.6667, 0.1667, 0.4351], ["Ga", 0.8333, 0.5, 0.4351], ["Ga", 0.0, 0.8333, 0.4351], ["Ga", 1.0, 0.3333, 0.4351], ["N", 0.0, 0.5, 0.4214], ["N", 0.1667, 0.8333, 0.4214], ["N", 0.0, 0.0, 0.4214], ["N", 0.1667, 0.3333, 0.4214], ["N", 0.3333, 0.6667, 0.4214], ["N", 0.3333, 0.1667, 0.4214], ["N", 0.5, 0.5, 0.4214], ["N", 0.6667, 0.8333, 0.4214], ["N", 0.5, 0.0, 0.4214], ["N", 0.6667, 0.3333, 0.4214], ["N", 0.8333, 0.6667, 0.4214], ["N", 0.8333, 0.1667, 0.4214], ["Ga", 0.0, 0.5, 0.3793], ["Ga", 0.1667, 0.8333, 0.3793], ["Ga", 0.0, 0.0, 0.3793], ["Ga", 0.1667, 0.3333, 0.3793], ["Ga", 0.3333, 0.6667, 0.3793], ["Ga", 0.3333, 0.1667, 0.3793], ["Ga", 0.5, 0.5, 0.3793], ["Ga", 0.6667, 0.8333, 0.3793], ["Ga", 0.5, 0.0, 0.3793], ["Ga", 0.6667, 0.3333, 0.3793], ["Ga", 0.8333, 0.6667, 0.3793], ["Ga", 0.8333, 0.1667, 0.3793], ["N", 0.1667, 0.6667, 0.3656], ["N", 0.3333, 1.0, 0.3656], ["N", 0.1667, 0.1667, 0.3656], ["N", 0.3333, 0.5, 0.3656], ["N", 0.5, 0.8333, 0.3656], ["N", 0.5, 0.3333, 0.3656], ["N", 0.6667, 0.6667, 0.3656], ["N", 0.8333, 1.0, 0.3656], ["N", 0.6667, 0.1667, 0.3656], ["N", 0.8333, 0.5, 0.3656], ["N", 0.0, 0.8333, 0.3656], ["N", 1.0, 0.3333, 0.3656], ["H", 0.3333, 1.0, 0.3437], ["H", 0.1667, 0.1667, 0.3437], ["H", 0.3333, 0.5, 0.3437], ["H", 0.5, 0.8333, 0.3437], ["H", 0.6667, 0.6667, 0.3437], ["H", 0.6667, 0.1667, 0.3437], ["H", 0.8333, 0.5, 0.3437], ["H", 0.0, 0.8333, 0.3437], ["H", 1.0, 0.3333, 0.3437], ["Ga", 0.0033, 0.4972, 0.0006], ["Ga", 0.164, 0.8333, 0.0011], ["Ga", 0.0029, 0.0017, 0.0024], ["Ga", 0.1713, 0.3352, 0.0028], ["Ga", 0.3337, 0.6707, 0.9988], ["Ga", 0.3373, 0.1648, 0.9984], ["Ga", 0.4946, 0.4943, 0.0013], ["Ga", 0.6633, 0.8303, 0.0002], ["Ga", 0.505, 0.9985, 0.9989], ["Ga", 0.665, 0.3334, 0.9996], ["Ga", 0.841, 0.6697, 0.9988], ["Ga", 0.837, 0.1674, 0.0021], ["N", 0.1669, 0.6681, 0.014], ["N", 0.3365, 0.9979, 0.0128], ["N", 0.1731, 0.1676, 0.014], ["N", 0.3363, 0.5066, 0.0147], ["N", 0.5015, 0.8338, 0.0141], ["N", 0.4991, 0.3315, 0.0143], ["N", 0.6684, 0.6636, 0.0121], ["N", 0.8313, 0.9959, 0.0144], ["N", 0.6671, 0.1672, 0.0137], ["N", 0.8352, 0.5002, 0.0124], ["N", 0.9999, 0.8327, 0.0152], ["N", 0.003, 0.3324, 0.0153], ["Ga", 0.1672, 0.667, 0.0556], ["Ga", 0.3342, 0.9999, 0.0551], ["Ga", 0.1684, 0.1669, 0.0559], ["Ga", 0.3341, 0.502, 0.0561], ["Ga", 0.4999, 0.8335, 0.0556], ["Ga", 0.4996, 0.3325, 0.0558], ["Ga", 0.6673, 0.6664, 0.0551], ["Ga", 0.8326, 0.9991, 0.056], ["Ga", 0.666, 0.1664, 0.0555], ["Ga", 0.8335, 0.5001, 0.0551], ["Ga", 0.9998, 0.8326, 0.0563], ["Ga", 0.0003, 0.3334, 0.0565], ["N", 0.0, 0.5, 0.0695], ["N", 0.1667, 0.8333, 0.0695], ["N", 0.0, 0.0, 0.0695], ["N", 0.1667, 0.3333, 0.0695], ["N", 0.3333, 0.6667, 0.0695], ["N", 0.3333, 0.1667, 0.0695], ["N", 0.5, 0.5, 0.0695], ["N", 0.6667, 0.8333, 0.0695], ["N", 0.5, 0.0, 0.0695], ["N", 0.6667, 0.3333, 0.0695], ["N", 0.8333, 0.6667, 0.0695], ["N", 0.8333, 0.1667, 0.0695], ["Ga", 0.0, 0.5, 0.1115], ["Ga", 0.1667, 0.8333, 0.1115], ["Ga", 0.0, 0.0, 0.1115], ["Ga", 0.1667, 0.3333, 0.1115], ["Ga", 0.3333, 0.6667, 0.1115], ["Ga", 0.3333, 0.1667, 0.1115], ["Ga", 0.5, 0.5, 0.1115], ["Ga", 0.6667, 0.8333, 0.1115], ["Ga", 0.5, 0.0, 0.1115], ["Ga", 0.6667, 0.3333, 0.1115], ["Ga", 0.8333, 0.6667, 0.1115], ["Ga", 0.8333, 0.1667, 0.1115], ["N", 0.1667, 0.6667, 0.1253], ["N", 0.3333, 1.0, 0.1253], ["N", 0.1667, 0.1667, 0.1253], ["N", 0.3333, 0.5, 0.1253], ["N", 0.5, 0.8333, 0.1253], ["N", 0.5, 0.3333, 0.1253], ["N", 0.6667, 0.6667, 0.1253], ["N", 0.8333, 1.0, 0.1253], ["N", 0.6667, 0.1667, 0.1253], ["N", 0.8333, 0.5, 0.1253], ["N", 0.0, 0.8333, 0.1253], ["N", 1.0, 0.3333, 0.1253], ["Ga", 0.1667, 0.6667, 0.1673], ["Ga", 0.3333, 1.0, 0.1673], ["Ga", 0.1667, 0.1667, 0.1673], ["Ga", 0.3333, 0.5, 0.1673], ["Ga", 0.5, 0.8333, 0.1673], ["Ga", 0.5, 0.3333, 0.1673], ["Ga", 0.6667, 0.6667, 0.1673], ["Ga", 0.8333, 1.0, 0.1673], ["Ga", 0.6667, 0.1667, 0.1673], ["Ga", 0.8333, 0.5, 0.1673], ["Ga", 0.0, 0.8333, 0.1673], ["Ga", 1.0, 0.3333, 0.1673], ["N", 0.0, 0.5, 0.181], ["N", 0.1667, 0.8333, 0.181], ["N", 0.0, 0.0, 0.181], ["N", 0.1667, 0.3333, 0.181], ["N", 0.3333, 0.6667, 0.181], ["N", 0.3333, 0.1667, 0.181], ["N", 0.5, 0.5, 0.181], ["N", 0.6667, 0.8333, 0.181], ["N", 0.5, 0.0, 0.181], ["N", 0.6667, 0.3333, 0.181], ["N", 0.8333, 0.6667, 0.181], ["N", 0.8333, 0.1667, 0.181], ["Ga", 0.0, 0.5, 0.223], ["Ga", 0.1667, 0.8333, 0.223], ["Ga", 0.0, 0.0, 0.223], ["Ga", 0.1667, 0.3333, 0.223], ["Ga", 0.3333, 0.6667, 0.223], ["Ga", 0.3333, 0.1667, 0.223], ["Ga", 0.5, 0.5, 0.223], ["Ga", 0.6667, 0.8333, 0.223], ["Ga", 0.5, 0.0, 0.223], ["Ga", 0.6667, 0.3333, 0.223], ["Ga", 0.8333, 0.6667, 0.223], ["Ga", 0.8333, 0.1667, 0.223], ["N", 0.1667, 0.6667, 0.2368], ["N", 0.3333, 1.0, 0.2368], ["N", 0.1667, 0.1667, 0.2368], ["N", 0.3333, 0.5, 0.2368], ["N", 0.5, 0.8333, 0.2368], ["N", 0.5, 0.3333, 0.2368], ["N", 0.6667, 0.6667, 0.2368], ["N", 0.8333, 1.0, 0.2368], ["N", 0.6667, 0.1667, 0.2368], ["N", 0.8333, 0.5, 0.2368], ["N", 0.0, 0.8333, 0.2368], ["N", 1.0, 0.3333, 0.2368], ["H", 0.3333, 1.0, 0.2587], ["H", 0.1667, 0.1667, 0.2587], ["H", 0.3333, 0.5, 0.2587], ["H", 0.5, 0.8333, 0.2587], ["H", 0.6667, 0.6667, 0.2587], ["H", 0.6667, 0.1667, 0.2587], ["H", 0.8333, 0.5, 0.2587], ["H", 0.0, 0.8333, 0.2587], ["H", 1.0, 0.3333, 0.2587], ["Be", 0.365, 0.6721, 0.8313], ["Be", 0.5557, 0.3229, 0.8809], ["Be", 0.9468, 0.4405, 0.7485], ["Be", 0.5181, 0.8678, 0.6527], ["Be", 0.4226, 0.3684, 0.8992], ["O", 0.6699, 0.2034, 0.6856], ["O", 0.9641, 0.3275, 0.6844], ["O", 0.4695, 0.3884, 0.8676], ["O", 0.9681, 0.6271, 0.9114], ["Be", 0.7114, 0.1331, 0.8366], ["O", 0.0213, 0.4373, 0.7772], ["O", 0.826, 0.9904, 0.9068], ["O", 0.6281, 0.3148, 0.6411], ["Be", 0.935, 0.5753, 0.6523], ["Be", 0.5031, 0.28, 0.9456], ["O", 0.3646, 0.1586, 0.9593], ["O", 0.7703, 0.7533, 0.6791], ["O", 0.1924, 0.3615, 0.9638], ["Be", 0.8742, 0.692, 0.923], ["Be", 0.5858, 0.1476, 0.8048], ["O", 0.3826, 0.7949, 0.7427], ["Mg", 0.2068, 0.6157, 0.7572], ["Be", 0.3618, 0.7778, 0.895], ["O", 0.9987, 0.0265, 0.7669], ["O", 0.3193, 0.3963, 0.9146], ["Be", 0.3154, 0.4609, 0.7934], ["O", 0.3019, 0.6977, 0.8646], ["Be", 0.3844, 0.5241, 0.7328], ["O", 0.2025, 0.0616, 0.7329], ["Be", 0.9245, 0.3365, 0.6538], ["O", 0.6703, 0.3122, 0.8667], ["Mg", 0.1085, 0.8134, 0.8958], ["Be", 0.4906, 0.8241, 0.946], ["O", 0.3659, 0.7224, 0.639], ["Be", 0.3105, 0.0472, 0.7147], ["O", 0.5017, 0.2984, 0.9127], ["O", 0.7878, 0.3806, 0.7433], ["O", 0.8069, 0.2016, 0.6403], ["Mg", 0.5654, 0.6988, 0.7807], ["O", 0.2733, 0.8294, 0.9124], ["Be", 0.8617, 0.8678, 0.7006], ["Be", 0.6746, 0.083, 0.758], ["Be", 0.9971, 0.0643, 0.6696], ["Be", 0.9128, 0.5502, 0.8822], ["Mg", 0.9947, 0.5813, 0.7961], ["O", 0.3416, 0.7101, 0.9602], ["Be", 0.0526, 0.5916, 0.6988], ["O", 0.374, 0.5565, 0.7663], ["Be", 0.0855, 0.3961, 0.9505], ["O", 0.036, 0.494, 0.9623], ["O", 0.9191, 0.5826, 0.685], ["Be", 0.2221, 0.7541, 0.842], ["O", 0.9284, 0.8448, 0.7265], ["Mg", 0.834, 0.9965, 0.9493], ["Mg", 0.919, 0.2522, 0.7962], ["Be", 0.0421, 0.1758, 0.8526], ["O", 0.9384, 0.4253, 0.8766], ["Be", 0.7993, 0.6285, 0.674], ["O", 0.2895, 0.5131, 0.8232], ["Be", 0.6464, 0.7347, 0.8318], ["O", 0.8584, 0.6249, 0.8612], ["Mg", 0.1674, 0.4316, 0.6818], ["Be", 0.5791, 0.1113, 0.7098], ["Mg", 0.8077, 0.1415, 0.6939], ["O", 0.7959, 0.0872, 0.7737], ["Mg", 0.6927, 0.3824, 0.8271], ["O", 0.1896, 0.8271, 0.6411], ["Be", 0.8108, 0.6575, 0.8032], ["O", 0.6592, 0.047, 0.7256], ["O", 0.841, 0.1628, 0.9632], ["Mg", 0.1337, 0.1263, 0.7983], ["O", 0.6456, 0.8205, 0.9591], ["O", 0.1402, 0.7445, 0.7745], ["O", 0.1372, 0.1585, 0.6821], ["O", 0.2408, 0.131, 0.838], ["Be", 0.1322, 0.0031, 0.8542], ["Be", 0.7139, 0.4563, 0.761], ["O", 0.0257, 0.0365, 0.8691], ["Be", 0.2214, 0.2141, 0.6544], ["Mg", 0.3343, 0.9746, 0.9443], ["O", 0.5222, 0.5031, 0.644], ["O", 0.7268, 0.6601, 0.9089], ["Be", 0.5927, 0.4223, 0.6565], ["O", 0.7966, 0.1447, 0.8627], ["Be", 0.3351, 0.1042, 0.8181], ["O", 0.9685, 0.7672, 0.8098], ["O", 0.1416, 0.8413, 0.9609], ["O", 0.6977, 0.7503, 0.8616], ["O", 0.8605, 0.9985, 0.688], ["O", 0.1348, 0.8599, 0.8557], ["Mg", 0.769, 0.3982, 0.7021], ["O", 0.6523, 0.8394, 0.6414], ["Be", 0.8045, 0.1071, 0.8934], ["O", 0.2434, 0.9959, 0.7948], ["O", 0.0591, 0.5445, 0.7282], ["Mg", 0.6918, 0.1799, 0.946], ["O", 0.0293, 0.1962, 0.8205], ["O", 0.2862, 0.9513, 0.6892], ["O", 0.6538, 0.4831, 0.6879], ["O", 0.532, 0.0149, 0.6415], ["O", 0.7876, 0.5125, 0.7939], ["Be", 0.841, 0.9834, 0.7658], ["O", 0.5064, 0.8253, 0.6854], ["O", 0.99, 0.8714, 0.9157], ["O", 0.5163, 0.9902, 0.9577], ["O", 0.4912, 0.2248, 0.8125], ["Be", 0.1128, 0.8432, 0.7927], ["O", 0.6833, 0.6708, 0.8069], ["O", 0.7165, 0.8323, 0.754], ["O", 0.7193, 0.5892, 0.7425], ["Mg", 0.5488, 0.6664, 0.6708], ["O", 0.4809, 0.4785, 0.9611], ["Be", 0.9447, 0.364, 0.9062], ["O", 0.3321, 0.7975, 0.8162], ["Be", 0.998, 0.7211, 0.841], ["O", 0.522, 0.611, 0.7147], ["O", 0.4952, 0.8057, 0.9115], ["O", 0.1895, 0.6404, 0.6809], ["Be", 0.0106, 0.8687, 0.9512], ["Mg", 0.1512, 0.674, 0.9424], ["O", 0.0717, 0.6238, 0.8355], ["Be", 0.4887, 0.8812, 0.823], ["Be", 0.7839, 0.2798, 0.8759], ["Be", 0.1822, 0.3619, 0.9], ["Be", 0.2358, 0.7198, 0.6521], ["Mg", 0.3324, 0.808, 0.7026], ["Be", 0.7916, 0.7482, 0.7437], ["Be", 0.4539, 0.3079, 0.7892], ["Mg", 0.3435, 0.8976, 0.7748], ["Be", 0.0504, 0.9693, 0.7425], ["O", 0.1468, 0.3221, 0.8683], ["O", 0.8537, 0.7032, 0.9585], ["Be", 0.6226, 0.55, 0.7158], ["Mg", 0.6546, 0.8032, 0.897], ["O", 0.4655, 0.131, 0.7241], ["O", 0.7962, 0.2294, 0.9096], ["O", 0.2576, 0.4144, 0.7169], ["Mg", 0.1986, 0.2234, 0.7199], ["Mg", 0.3101, 0.3429, 0.842], ["Be", 0.7535, 0.6636, 0.8753], ["Mg", 0.1233, 0.4846, 0.8523], ["O", 0.7536, 0.2514, 0.8143], ["Mg", 0.6524, 0.6439, 0.9481], ["O", 0.8383, 0.6254, 0.6406], ["Mg", 0.5703, 0.8342, 0.725], ["Be", 0.6454, 0.178, 0.652], ["O", 0.549, 0.0914, 0.7727], ["O", 0.9925, 0.9878, 0.9636], ["O", 0.1973, 0.334, 0.6427], ["O", 0.2808, 0.1189, 0.6424], ["Be", 0.5249, 0.1971, 0.7533], ["Be", 0.7959, 0.8853, 0.6573], ["Be", 0.3316, 0.4123, 0.9474], ["O", 0.9474, 0.9773, 0.6417], ["O", 0.5612, 0.0312, 0.8287], ["Be", 0.2576, 0.9735, 0.6581], ["O", 0.5302, 0.7665, 0.8216], ["O", 0.325, 0.3248, 0.7961], ["O", 0.5427, 0.3386, 0.7626], ["Be", 0.9511, 0.9669, 0.8969], ["O", 0.9886, 0.4848, 0.6388], ["O", 0.6444, 0.3159, 0.9604], ["O", 0.0808, 0.388, 0.9177]]}, "definitions": "The barrier for holes is the channel's valence edge less the insulator's, and that for electrons is the insulator's conduction edge less the channel's. By our own rule, the glass's valence edge passes over one filled level for every 20 anions, which in oxides usually puts it 0.2 to 0.7 eV under the highest, and with nitrogen can put it further. Its conduction edge passes over up to as many empty levels that are spread over fewer than ten atoms.", "run_times": ["r²SCAN and HSE06 on the channel's crystal (4 atoms): 11 s on 16 vCPUs (Intel Xeon).", "melt, quench and vibrations of the glass with PET-MAD, 6 runs (146 atoms): 2,640 to 3,391 s each on 4 vCPUs (AMD EPYC).", "r²SCAN relaxation of the glass in the DFT code, 6 runs (146 atoms): 229 to 534 s each on 16 vCPUs (AMD EPYC, Intel Xeon).", "levels of the glass in the DFT code, once with HSE06 and twice with dielectric-dependent PBE0, 6 runs (146 atoms): 226 to 505 s each on 16 vCPUs (AMD EPYC, Intel Xeon).", "melt and quench of the insulator on the channel with PET-MAD, 10 runs (331 atoms): 996 to 1,962 s each on 16 vCPUs (AMD EPYC, Intel Xeon).", "r²SCAN relaxation of the stack in the DFT code, 10 runs (421 atoms): 362 to 646 s each on 16 vCPUs (AMD EPYC, Intel Xeon)."]}